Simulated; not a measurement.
{"formula": "AgCd2InS4", "space_group": "I-42m", "property": "point defect", "of": {"defect": "Tm on Cd's site"}, "method": {"name": "r²SCAN+rVV10 supercell at one k-point, searched from several starting structures in PBEsol, corrected for its size, and set against HSE06's band edges, with the 4f electrons of Tm held in the core, as many as Tm³⁺ has", "program": "VASP 6.6.1, with our DFT code for the band edges and the permittivity, and pydefect 0.10.1 for the correction", "known_error": "This sort of defect wasn't checked systematically, but donors' levels deeper than 0.1 eV were 0.4 eV from measured ones on average, and anion vacancies' 0.6 eV; any level at which the 4f shell of Tm gains or loses an electron is missing, and so is any charge that needs one; formation energies were 0.5 eV off for Schottky and Frenkel pairs, nearly all in halides, and a like calculation of neutral oxygen vacancies was 0.8 eV off."}, "notes": ["Charges from +1 to −1 were calculated, in a supercell of 48 atoms whose images lie 10.9 Å apart. There, at one mean-value k-point, away from Γ, VASP relaxed eight defect structures with PBEsol, and then, with r²SCAN+rVV10, the best at each charge that the defect held. A relaxation stops, often at its first step in the second functional, once it is predicted to gain under 4 meV more in the first or 8 meV in the second, and that gain is counted. One that runs out of steps may have up to 50 meV left. The size correction (after Kumagai and Oba) uses a static permittivity of 9.1 to 9.3 by axis.", "Only the nearest neighbours are listed, so longer bonds may be left out.", "The remaining notes are on the crystal's structure and ground state.", "r²SCAN+rVV10 puts Cu's and Ag's filled d levels too high, so such a compound's gap is typically 0.6 to 1.1 eV too narrow, and can close."], "caution": "Some of these results are doubtful; see the notes after them.", "values": {"host_band_gap_eV": 1.76, "stable_charges": [1, 0], "transition_levels": [{"charges": "+1/0", "above_valence_band_eV": 1.74, "below_conduction_band_eV": 0.02, "kind": "shallow donor"}], "formation_energy_with_fermi_level_at_valence_band_top_eV": {"+1": 0.15, "0": 1.89}, "formation_energy_with_fermi_level_in_mid_gap_eV": 1.03, "growth_for_these_energies": {"favours_the_defect": "most", "chemical_potentials_from_elements_at_0_K_eV": {"Tm": -5.65, "Cd": -1.25}, "in_equilibrium_with": ["elemental Ag", "solid CdS from the Materials Project", "solid CdIn₂S₄ from the Materials Project", "solid TmAgS₂ (structure by analogy)"]}}, "structure": {"cell": {"a": 5.864, "c": 11.463}, "sites": [["Ag", "2a", 0, 0, 0], ["Cd", "4d", 0, 0.5, 0.25], ["In", "2b", 0, 0, 0.5], ["S", "8i", 0.2444, 0.2444, 0.377]], "relaxed_in": "r²SCAN+rVV10", "starting_structure": "a calculated one from the Alexandria database"}, "ground_state": {"method": "r²SCAN+rVV10", "program": "our DFT code", "energy_above_hull_meV_per_atom": 5, "magnetic_order": "none"}, "notes_on_the_results": {"notes": ["Aligned by the mean electrostatic potential, HSE06's valence-band top lies 0.43 eV below r²SCAN+rVV10's, and its conduction-band bottom 0.25 eV above r²SCAN+rVV10's, whose gap is 1.07 eV with the supercell's settings. Unless it is said below, a deep level stays put while those edges move, so its depth changes by that edge's shift.", "The level (+1/0) is shallow: no deeper state of its electron was found by a search that began in PBEsol, and a hydrogen-like model with a calculated band mass of 0.16 free-electron masses binds it by roughly 0.025 eV.", "At a charge of +1, it has 4 S at 2.57 Å, where Cd had 4 S at 2.53 Å.", "These energies put the crystal 5 meV per atom above its competing phases of other formulas, which is within the functional's error, so it is taken as level with them, which narrows the chemical potentials' range or fixes them.", "The 4f electrons of Tm are held in the core, so any band edge, level or trapping that they would bring is left out. At a charge of −1 the extra electrons spread widely from each of the search's usual starting structures that settled in PBEsol, whose conduction band lies too low. So three distorted starting structures were relaxed again at a k-point where that band lies 0.65 eV higher. The lowest structure that kept those electrons localised was relaxed in r²SCAN+rVV10 at the usual k-point, and kept them there too.", "With the Fermi level at the valence-band top, the formation energy is 4.86 eV at a charge of −1. By these runs that charge is never stable, and in a larger cell the defect may not keep it."]}, "run_times": {"this_property": ["Our DFT code, r²SCAN single point, 2 runs (8 atoms): 9 s (75 k-points) and 10 s (200 k-points) on 4 vCPUs (AMD EPYC).", "Our DFT code, r²SCAN single point with band energies, 3 runs (8 atoms): from 7 s (75 k-points, bands at 3 k-points) to 15 s (75 k-points, bands at 49 k-points) on 4 vCPUs (AMD EPYC), summing to 32 s.", "Our DFT code, HSE06 single point (8 atoms, 75 k-points): 25 s on 16 vCPUs (AMD EPYC).", "Our DFT code, r²SCAN DFPT Γ-point phonons, permittivity and Born charges with their ground state (8 atoms, 147 k-points, 8×8×8 k-mesh for the density and further k-points of its own for the field's response): 71 s on 16 vCPUs (AMD EPYC).", "pydefect, finite-size charge corrections, 10 runs: 2 to 3 s each on 4 vCPUs, summing to 26 s.", "Its runs, timed or not, include those on the perfect crystal, and any on an element, but not those behind its hull of competing phases."]}}